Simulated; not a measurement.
{"formula": "SrIn2Se4", "space_group": "Fddd", "property": "point defect", "of": {"defect": "Se vacancy", "site": ["Se", "32h", 0.0014, 0.0901, 0.4999]}, "method": {"name": "DD-RSH-CAM supercell at one k-point, with the atoms held where r²SCAN+rVV10 left them after a search in PBEsol, and corrected for its size", "program": "VASP 6.6.1, with our DFT code for the band gap and the permittivities, and pydefect 0.10.1 for the correction", "known_error": "Seven anion vacancies' levels were 0.2 eV from measured ones on average."}, "notes": ["Charges from +2 to −2 were calculated, in a supercell of 56 atoms whose images lie 12.9 Å apart. There, at one mean-value k-point, away from Γ, VASP relaxed 16 defect structures with PBEsol, and then, with r²SCAN+rVV10, the best at each charge that the defect held. A relaxation stops, often at its first step in the second functional, once it is predicted to gain under 4 meV more in the first or 8 meV in the second, and that gain is counted. One that runs out of steps may have up to 50 meV left. The size correction (after Kumagai and Oba) uses a static permittivity of 8.7 to 11.7 by axis. Of three sites it is on the one that is lowest at a charge of +2, by 0.34 and 0.61 eV in PBEsol. Its other charges were started only there, and on another site its levels may differ. Of the four sites that Se has, only three were calculated.", "Only the nearest neighbours are listed, so longer bonds may be left out.", "The remaining notes are on the crystal's structure and ground state.", "The gap in r²SCAN+rVV10 is typically 20 to 30% too narrow, by our tests."], "caution": "Some of these results are doubtful; see the notes after them.", "structure": {"origin_choice": 2, "cell": {"a": 13.551, "b": 21.907, "c": 21.977}, "sites": [["Sr", "8a", 0.125, 0.125, 0.125], ["Sr", "8b", 0.125, 0.125, 0.625], ["Sr", "16f", 0.125, 0.3722, 0.125], ["In", "32h", 0.0883, 0.0001, 0.9458], ["In", "32h", 0.1248, 0.2506, 0.4888], ["Se", "32h", 0.0014, 0.0901, 0.4999], ["Se", "32h", 0.0012, 0.3409, 0.2498], ["Se", "32h", 0.0094, 0.0014, 0.1577], ["Se", "32h", 0.0178, 0.2514, 0.5889]], "relaxed_in": "r²SCAN+rVV10", "starting_structure": "a calculated one from the Materials Project"}, "values": {"host_band_gap_eV": 3.02, "stable_charges": [2, 0, -1], "further_charges_may_be_stable": true, "transition_levels": [{"charges": "+2/0", "above_valence_band_eV": 1.57, "below_conduction_band_eV": 1.45}, {"charges": "0/-1", "above_valence_band_eV": 2.84, "below_conduction_band_eV": 0.18}]}, "ground_state": {"method": "r²SCAN+rVV10", "program": "our DFT code", "energy_above_hull_meV_per_atom": 0, "magnetic_order": "none"}, "notes_on_the_results": {"notes": ["VASP then ran DD-RSH-CAM on five of the defect's structures and on the perfect cell, with the atoms held. Those are the states that were stable in r²SCAN or might become so, and the hybrid hasn't tested any other charge. The valence-band top is the perfect cell's highest level, moved by r²SCAN's step from its k-point to the true top, and the gap of 3.0 eV is DD-RSH-CAM's by our DFT code. DD-RSH-CAM's share of exact exchange falls from 100% at short range to 16% at long range, which is the inverse of the crystal's electronic permittivity, and is half way between at 0.4 Å.", "As the Fermi level rises through the gap, the defect's charge seems to go from +2 to 0, then −1. (+2/0) lies 1.57 eV above the valence-band top and 1.45 eV below the conduction-band bottom. It takes more than one electron at once (negative U), and there the charge +1 lies 0.35 eV higher. (0/−1) lies 2.84 eV above the valence-band top and 0.18 eV below the conduction-band bottom.", "Counting from the valence-band top, the study from r²SCAN+rVV10's energies, in HSE06's gap of 2.6 eV, has (+2/0) at 1.11 eV; (0/−1) at 2.36 eV. That puts (+2/0) 1.44 eV and (0/−1) 0.20 eV below HSE06's conduction-band bottom.", "At a charge of +2, one In atom nearby moves 1.0 Å away from the site, and then has 4 Se at 2.48 to 2.87 Å, while one other In atom moves 1.0 Å away from the site. At a charge of 0, its 2 nearest In (at first 2.61 Å away) move about 0.25 Å inwards. At a charge of −1, with one unpaired electron and 53% of the atoms' spin on two In, its 2 nearest In (at first 2.61 Å away) move about 0.4 Å inwards.", "The study in r²SCAN has these doubts, which the hybrid hasn't tested. A separate search, for the crystal's doping limits, found this defect lower, with a formation energy at the valence-band top of 3.49 eV at a charge of −1 and 5.99 eV at −2, though perhaps on another site. So a stable charge or a level may be missing or wrong here."]}, "run_times": {"this_property": ["Our DFT code, r²SCAN DFPT permittivity and Born charges with their ground state (56 atoms, 16 k-points, further k-points of its own for the field's response): 18 s on one H100 GPU.", "Our DFT code, RPA@r²SCAN dielectric matrix at one q-point with its ground state (56 atoms, 1 k-point, 6,804 empty bands, 100 eV screening cutoff): 13 min on 16 vCPUs (AMD EPYC).", "Our DFT code, DD-RSH-CAM single point (56 atoms, 4 k-points): 8.1 min on 32 vCPUs (AMD EPYC).", "Our DFT code, DD-RSH-CAM's screened stand-in single point with band energies (56 atoms, 4 k-points, bands at 2 k-points): 33 min on 32 vCPUs (Intel Xeon).", "Our DFT code, r²SCAN single point, 2 runs (56 atoms): 53 s (2×2×2 k-mesh) and 74 s (3×3×3 k-mesh) on 4 vCPUs (Intel Xeon 6975P-C).", "Our DFT code, r²SCAN single point with band energies, 3 runs (56 atoms): from 82 s (3×3×3 k-mesh, bands at 4 k-points) to 6.0 min (2×2×2 k-mesh, bands at 12 k-points) on 4 vCPUs, summing to 11 min.", "Our DFT code, HSE06 single point with band energies (56 atoms, 4 k-points, bands at 2 k-points): 10 min on 32 vCPUs (AMD EPYC).", "Our DFT code, r²SCAN DFPT Γ-point phonons, permittivity and Born charges with their ground state (56 atoms, 16 k-points, further k-points of its own for the field's response): 14 min on 16 vCPUs (AMD EPYC).", "pydefect, finite-size charge corrections, 20 runs: 1 to 2 s each on 4 vCPUs, summing to 39 s.", "Its runs, timed or not, include those on the perfect crystal, and the semilocal search for the defect's structures."]}}